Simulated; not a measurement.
{"formula": "Ba4SbAs2", "space_group": "I-42d", "property": "band gap", "method": {"name": "HSE06, without phonons or spin–orbit coupling", "program": "dft", "known_error": "In our tests HSE06 closed several narrow gaps, of up to 0.3 eV, and an optical one of 0.75 eV. A zero can also be false where the real crystal has a lower symmetry."}, "structure": {"cell": {"a": 10.119, "c": 10.055}, "sites": [["Ba", "16e", 0.0737, 0.1737, 0.3102], ["Sb", "4a", 0, 0, 0], ["As", "8d", 0.3737, 0.25, 0.125]], "relaxed_in": "r²SCAN+rVV10", "starting_structure": "a calculated one from the Alexandria database"}, "values": {"band_gap_eV": 0.0, "band_gap_with_spin_orbit_eV": null}, "ground_state": {"method": "r²SCAN+rVV10", "program": "dft", "energy_above_hull_meV_per_atom": 53, "band_gap_eV": 0.0, "band_gap_with_spin_orbit_eV": 0.0, "magnetic_order": "none"}, "notes_on_the_results": {"notes": ["HSE06 with spin–orbit coupling wasn't run, since so plain a metal would have no gap with it either."]}, "run_times": {"this_property": ["HSE06 single point with band energies (14 atoms, 3×3×3 k-mesh, bands at 6 k-points): 29 s on 16 vCPUs (AMD EPYC)."]}}